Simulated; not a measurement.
{"formula": "V2Ni9Ag", "space_group": "P4/mmm", "property": "optical response and colour of a metal", "method": {"name": "r²SCAN", "program": "dft", "known_error": "In our tests on 21 metals, its reflectance near 633 nm missed the measured one by 4 percentage points in the median, but by 19 to 28 in copper, TiN and AuAl₂, and in an earlier test by 38 in VN."}, "notes": ["The spectrum is that of independent particles, without local fields or spin–orbit coupling. The free electrons' damping isn't calculated, but taken as 0.1 eV. The transitions between bands are smeared by 0.1 eV, and their lifetimes, which would smooth peaks and dips, are left out.", "A reflectance is a flat surface's at normal incidence, and the colour is that of its mirror reflection in daylight. They and ε are means over polarisations. The film is free-standing and has that mean ε, and the sunlight is AM1.5G. The sphere is far smaller than the wavelength, and a value for a range is a mean over photon energy.", "The lowest plasmon is taken as the first energy at which ε₁ rises through zero with an ε₂ under 2, or under 5 if that zero is sharp. The strongest peak of energy loss can lie far higher. Over 8 eV ε₁ often grazes zero, so the plasmon can be many eV wide, and another zero could have counted. Its energy hasn't been tested against measurement."], "structure": {"cell": {"a": 3.558, "c": 10.665}, "sites": [["V", "2g", 0, 0, 0.3314], ["Ni", "1c", 0.5, 0.5, 0], ["Ni", "2e", 0, 0.5, 0.5], ["Ni", "2h", 0.5, 0.5, 0.3404], ["Ni", "4i", 0, 0.5, 0.1809], ["Ag", "1a", 0, 0, 0]], "relaxed_in": "r²SCAN", "starting_structure": "a guess, made by putting other elements into a known structure and scaling its cell"}, "values": {"unscreened_plasma_energy_of_free_electrons_eV": 2.54, "least_unscreened_plasma_energy_over_polarisations_eV": 1.52, "polarisation_of_plasmon_and_onset": "across c", "lowest_plasmon_eV": 10.71, "interband_onset_eV": null, "reflectance_percent": {"450 nm": 70, "550 nm": 72, "633 nm": 70, "650 nm": 70}, "permittivity_at_633_nm": {"ε1": -12, "ε2": 44}, "interband_ε2": {"0.5 eV": 52, "0.75 eV": 86, "1 eV": 70, "1.25 eV": 62, "1.5 eV": 64, "2 eV": 42, "3 eV": 15, "5 eV": 6.1}, "plasmonic_quality_−ε1/ε2_at_633_nm": 0.28, "colour_CIELAB": {"L*": 88, "a*": -2, "b*": 1, "C*": 2}, "sunlight_absorbed_by_an_opaque_piece_percent": 30, "daylight_through_a_10_nm_film_percent": 10, "width_of_hyperbolic_range_eV": 0.0, "absorption_of_a_small_sphere_in_water_um2_per_um3": {"400 to 700 nm": 9.3, "700 to 1350 nm": 2.3}, "mean_interband_ε2_from_800_to_2500_nm": 70}, "ground_state": {"method": "r²SCAN", "program": "dft", "energy_above_hull_meV_per_atom": 77, "magnetic_order": "none"}, "notes_on_the_results": {"notes": ["The free electrons' plasma energy is 2.54 eV (2.9 across c and 1.5 along c). The plasmon is given for light polarised across c, where the crystal conducts best. That polarisation's ε₁ first rises through zero at 0.30 eV, but with an ε₂ of 66 that is too damped to count as a plasmon. The lowest zero that is sharp, or has little loss, is the plasmon at 10.71 eV.", "Up to 8 eV, the mean ε₂ of the transitions between bands has a local peak of 86 at 0.8 eV. For light polarised across c, the ε₂ of the transitions between bands is already over 1 at 0.3 eV, the lowest energy that is looked at, so no onset is given. A clear window, in which it stays under 1 just above the plasmon, is looked for only where the plasmon lies under 5 eV.", "The absorption of a small sphere of it in water has no strong, clear peak between 0.5 and 5 eV, but rises to 85 μm² per μm³ by 5 eV. The sphere's plasmon needs ε₁ near −3.5 and a small ε₂."]}, "run_times": {"this_property": ["r²SCAN single point with independent-particle optics (12 atoms, 432 k-points, 204 bands, k·p interpolation between the k-points): 2.3 min on 4 vCPUs (AMD EPYC)."]}}